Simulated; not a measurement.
{"formula": "RbUOBr4", "space_group": "C2/m", "property": "magnetic ground state among collinear orders", "method": {"name": "r²SCAN+rVV10", "program": "dft", "known_error": "On compounds of Ce, Yb and the actinides in our tests, it told rightly whether a magnet has a net moment or is an antiferromagnet in 29 of 41, and gave moments to 30 of 43 that have no magnetic order. Its competing phases and elements may have used any of our builds. Put on one zero, their energies agreed within 0.13 meV per atom in nine of ten, but about one magnetic run in fifty ended in another state."}, "notes": ["The moments are spins alone, and a site's is that within a sphere whose radius is about 0.4 of its atom's shortest bond.", "A label such as Br1 counts that element's sites, in the structure's order.", "The values with spin–orbit coupling rest on a further run, with no atom moved and the spins started along c. All the others leave it out. A small change in an actinide's spin doesn't show that the coupling matters little.", "A partly filled 5f shell has several states in r²SCAN, and a calculation can end in one that is up to 0.1 eV per atom above the lowest, with another gap and another ranking of the magnetic orders.", "The moments on uranium are the spins alone, without the orbital moment, which opposes the spin and is usually as large or larger. The real moments on uranium, and their order, may be quite different, or they may vanish.", "r²SCAN puts the filled 5f levels of uranium too high and the empty ones too low, so the real gap may be much wider than r²SCAN's, as it was by 1.5 to 2 eV in our tests of three dioxides.", "With spin–orbit coupling a gap in r²SCAN+rVV10 is usually too narrow, so it needn't be nearer the real one than the gap without."], "caution": "Some of these results are doubtful; see the notes after them.", "structure": {"cell": {"a": 13.442, "b": 4.124, "c": 8.132, "beta": 108.06}, "sites": [["Rb", "2a", 0, 0, 0], ["U", "2d", 0, 0.5, 0.5], ["O", "2c", 0, 0, 0.5], ["Br", "4i", 0.3499, 0, 0.1824], ["Br", "4i", 0.3541, 0, 0.6699]], "relaxed_in": "r²SCAN+rVV10", "starting_structure": "a guess, made by putting other elements into another crystal's structure, and relaxing or resizing it with learned potentials"}, "values": {"magnetic_order": "antiferromagnetic", "kind_of_order_is_decided_in_this_method": true, "net_moment_μB_per_formula_unit": 0.0, "site_moments_μB": {"U": [0.95, -0.95], "Br1": [0.03, -0.03], "Br2": [0.03, -0.03]}, "with_spin_orbit": {"sizes_of_spin_moments_μB": {"U": 0.86}}, "without_it_on_the_same_k_points": {"sizes_of_spin_moments_μB": {"U": 0.95}}, "list_of_orders": [{"order": "the ground state's order (spins opposed in all of the U–U pairs at 4.12 Å, half at 7.03 Å and all at 8.13 Å)", "energy_meV_per_magnetic_atom": -7.9}, {"order": "spins opposed in all of the U–U pairs at 4.12 Å, half at 7.03 Å and none at 8.13 Å", "energy_meV_per_magnetic_atom": -7.8}, {"order": "spins opposed in none of the U–U pairs at 4.12 Å, none at 7.03 Å and all at 8.13 Å", "energy_meV_per_magnetic_atom": -0.3}, {"order": "spins opposed in none of the U–U pairs at 4.12 Å, all at 7.03 Å and none at 8.13 Å", "energy_meV_per_magnetic_atom": -0.1}, {"order": "parallel spins", "energy_meV_per_magnetic_atom": 0}]}, "ground_state": {"method": "r²SCAN+rVV10", "program": "dft", "energy_above_hull_meV_per_atom": 0}, "notes_on_the_results": {"notes": ["By their coarse meshes of k-points, the list's energies can be several meV off.", "Spins are opposed in all of the U–U pairs at 4.12 Å. The spins form alternating (1 1 −1) layers, 3.6 Å apart. The pairs that O bridges at over 140° are U–O–U at 4.12 Å (180°), all opposed.", "This is the lowest state found from 11 collinear starts. The list's distances and energies, per U, are from rougher runs with fewer k-points, on the structure relaxed from parallel spins. With the full k-points, and relaxed only where that promised a gain, this state lies 7.9 meV per U below parallel spins. Relaxing this order promised next to no gain, so its structure is the one to which the parallel start relaxed. The list leaves out further states, from 0.0 up."]}}